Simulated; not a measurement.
{"material": "amorphous P₀.₈Nb₀.₂O₂.₅ on GaN", "family": "amorphous insulators on GaN and silicon carbide", "design": {"channel": "GaN", "host": "P", "guest": "Nb", "share": 0.2, "nitrogen": 0}, "what": "band alignment of amorphous P₀.₈Nb₀.₂O₂.₅ on GaN(0001)", "method": "The line-up is the mean of 10 stacks in r²SCAN, and the insulator's edges are the median of 6 vibrating cells in dielectric-dependent PBE0. All were quenched with the learned potential PET-MAD. The channel's edges are HSE06's, with spin–orbit coupling. The code is our DFT code, but for the channel's lattice and spin–orbit shift and the permittivity, which are VASP's. The interfaces are abrupt, with no interlayer. A stack has a gap if r²SCAN gives it over 0.3 eV at its one k-point. The others are averaged in, and the barriers are unsound if they are the majority. The optical permittivity is from r²SCAN in VASP.", "check_against_measurements": {"summary": "Barriers for holes were compared with 18 photoemission values from three groups, mostly of simple oxides on GaN. A change of insulator within one group's values was 0.63 eV off, against 1.03 eV for predicting no change, but among the metal oxides alone it was hardly better than predicting no change. Barriers for electrons failed the same check (1.6 eV off, no better than no change), and oxynitrides, the interface's own dipole and the other properties are unchecked.", "properties": {"barrier for holes": {"bar": "missed, with an error in a change of 0.63 eV, where 0.5 was allowed and predicting no change gives 1.03", "least_change_taken_as_resolved": "0.65 eV"}}, "failed": {"barrier for electrons": "an error in a change of 1.63 eV, against a bar of 0.50 and 1.60 for predicting no change"}}, "known_limit": "Against 12 measured cases on GaN and SiC, ten of this method's conduction edges were within about 0.8 eV, as often high as low. MgO's was about 3 eV too low, and that of an oxide of Al and Ti 1.5 eV too high. So a change in the barrier for electrons between insulators was no better than predicting none.", "caveats": ["By our own rule, a cell is partly crystallised if its cations' strongest Bragg peak is over half a perfect crystal's. Glassy ones have 0.15 to 0.4 of it, and some lie between.", "The hybrid's gaps of these glasses can miss those of real films by about 2 eV either way. Silica's is 9.9 eV against a measured 8.9 (Afanas'ev and Stesmans, 2000), and MgO's barriers on GaN are 2.3 eV for holes and 0.1 for electrons, against a measured 1.2 and 2.8 (Supardan and colleagues, 2019)."], "percent_of_stacks_with_a_gap": 60.0, "channel_gap_ev": 3.154, "values": {"electron_barrier_ev": 3.082, "hole_barrier_ev": 0.62, "insulator_gap_ev": 6.856, "density_g_cm3": 2.376, "optical_permittivity": 2.349}, "standard_errors_of_sampling": {"electron_barrier_ev": 0.314, "hole_barrier_ev": 0.202, "insulator_gap_ev": 0.366, "density_g_cm3": 0.055, "optical_permittivity": 0.041}, "partly_crystallised_but_counted_with_the_rest": {"stacks": "0 of 10", "cells_of_the_glass": "0 of 6"}, "definitions": "The barrier for holes is the channel's valence edge less the insulator's, and that for electrons is the insulator's conduction edge less the channel's. By our own rule, the glass's valence edge passes over one filled level for every 20 anions, which in oxides usually puts it 0.2 to 0.7 eV under the highest, and with nitrogen can put it further. Its conduction edge passes over up to as many empty levels that are spread over fewer than ten atoms.", "run_times": ["r²SCAN and HSE06 on the channel's crystal in our DFT code (4 atoms): 11 s on 16 vCPUs (Intel Xeon).", "melt, quench and vibrations of the glass with PET-MAD, 6 runs (105 atoms): 2,939 to 4,250 s each on 4 vCPUs (AMD EPYC).", "r²SCAN relaxation of the glass in our DFT code, 6 runs (105 atoms): 269 to 955 s each on 16 vCPUs (Intel Xeon).", "levels of the glass in our DFT code, once with HSE06 and twice with dielectric-dependent PBE0, 6 runs (105 atoms): 385 to 1,620 s each on 16 vCPUs (Intel Xeon).", "melt and quench of the insulator on the channel with PET-MAD, 10 runs (282 atoms): 523 to 1,828 s each on 16 vCPUs (AMD EPYC, Intel Xeon).", "r²SCAN relaxation of the stack in our DFT code, 10 runs (372 atoms): 819 to 1,743 s each on 16 vCPUs (Intel Xeon)."]}